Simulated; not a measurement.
{"title": "Cl₂ breaking its Cl–Cl bond, on bare tetragonal SrTiO₃(001), TiO₂-ended", "sort": "an etchant's dissociation", "process": "chemical etching, by neutral molecules or atoms in a vacuum, with no ions, light or solvent", "equation": "the surface + Cl₂(g) → Cl (on 1 O and 1 Ti) + Cl (on 1 Ti)", "notation": "A star marks an atom that is bound to the rest of the solid, a dot a dangling bond, and (g) one molecule or atom in the gas.", "surface": "bare tetragonal SrTiO₃(001), TiO₂-ended.", "molecules": ["Cl₂, chlorine"], "series": [{"series": "A molecule breaks one of its bonds on a bare surface (the surface: bare tetragonal SrTiO₃(001), TiO₂-ended)", "what_changes": "the etchant", "here": "Cl₂"}, {"series": "A molecule breaks one of its bonds on a bare surface (the etchant: Cl₂)", "what_changes": "the surface and its site", "here": "bare tetragonal SrTiO₃(001), TiO₂-ended"}], "method": {"slab": "The slab was cut from the bulk crystal, with 5 planes, of which the lowest 2 are held. Its back is bare and relaxed. For this record DFT relaxed all but the 40 held atoms of the slab's 104 (Sr₁₆Ti₂₄O₆₄), in a periodic cell of 11.00 by 11.00 Å at 90° (1.21 nm²) that is 25 Å high.", "dft": "Plane-wave PAW DFT, with a cutoff of 540 eV (around which the plane waves fade out), a 2×2 mesh of k-points shifted from Γ by 0.5 and 0.5 of a step, Gaussian smearing of 0.01 eV and a dipole correction. Each gas is one molecule in a box, at the same cutoff. Structures were converged on r²SCAN+rVV10's own forces, to 0.03 eV/Å unless a doubt says otherwise, by our optimiser, in which a learned potential only chooses the next point. Each energy is then a single point with a search for lower electronic states, magnetic ones included. The values in HSE06-D3(BJ), rev-vdW-DF2, RPBE and ωB97M-V are such single points on r²SCAN+rVV10's structures, and not those methods' own minima or saddles. RPBE has no dispersion term, so can put a state that dispersion binds, as it does a large adsorbed molecule, far too high.", "search": "Paths were searched with the potential PET-MAD (PET-MAD-S 1.6, learned from r²SCAN without spin), with D3(BJ) added. From 2 choices of reacting atoms it relaxed 144 poses with the bonds half made, tried to climb from 17 of them to saddles, and drove the bonds from 10 other starts, and found 25 paths, repeats included. 5 of the lowest paths were then tried in DFT. The record gives one that runs downhill from the gas if there is one, and otherwise the lowest, preferring those without side reactions. Each saddle has a negative curvature in DFT, and was followed down on both sides. A lower path, or another reaction altogether, may exist. Any barrier between the gas and the path's start wasn't searched for in DFT. Beside those counts, a second search from 40 new starts, with another learned potential, offered DFT two further paths. The path that is given came from it. The lowest product was sought from poses of the whole gas, and then by 424 relaxations in another learned potential, with the fragments set down at random sites or as in like cases' products. DFT relaxed 2 of the forms that those searches gave. The times that are listed leave out those searches' runs on the potentials.", "zero_point_terms": "They are harmonic, from the vibrations of 12 atoms at and around the reacting bonds, with all the others held.", "warnings": "The optimiser's points go through the program's interface for dynamics, which can warn of a trajectory's energy whenever the search jumps to an unrelated structure. A real change of electronic state at a given structure shows against its single point, and is then listed as a doubt."}, "known_errors": ["This sort of step hasn't been checked against measurements. Where 17 saddles from the same search were set against experiments, mostly for small molecules on silicon and metals, r²SCAN+rVV10's energy from the gas was off by 0.38 eV on average (70% of their mean size), and too low in 16.", "In a random 44 steps with a whole barrier, a harder search from another seed moved that by a mean 0.04 eV (3%), and lowered no highest saddle by over 0.05 eV, but in two it found only a barrier 0.3 or 0.5 eV (5 or 48%) higher. Of eight with a partial or stray path, it lowered one by 1.05 eV (75% of those barriers' mean). Of 11 with no barrier, it gave a saddle in one. ", "Energies are electronic ones, extrapolated to no smearing, with no zero-point, thermal or entropy terms and no spin–orbit coupling. They hold for this slab and coverage, and the slab's size wasn't varied for this case.", "The usual search tries only some starts, at nearby pairs of sites, so for a dissociation it can miss a much easier route, such as an attack from another side or by a farther atom."], "doubts": ["This slab is the plain cut of the crystal's low-temperature form, and leaves out any reconstruction of the real face.", "Some of these results are doubtful; see the notes after them."], "reacting_bonds": {"mechanism_searched": "One Cl–Cl bond parts. The halves were drawn towards open atoms of the surface, but are free to end anywhere, or to part further.", "site_and_mechanism": "with Cl drawn to Ti and Cl to O", "bonds_to_break": ["Cl105–Cl106"], "pairs_that_the_search_drew_together": ["Ti81–Cl105", "O89–Cl106"]}, "outcome": "One saddle was found on the path.", "values": [{"quantity": "barrier", "definition": "The energy of the saddle less that of the path's start.", "eV": {"r²SCAN+rVV10": 0.31, "HSE06-D3(BJ)": 0.38, "rev-vdW-DF2": 0.3, "RPBE": 0.54, "ωB97M-V": 0.41}, "agreement": "The slab's 4 methods with dispersion span 0.11 eV, or 35% of r²SCAN+rVV10's value.", "zero_point_term_to_add_eV": {"r²SCAN+rVV10": 0.0}}, {"quantity": "saddle's energy from the gas", "definition": "The energy of the saddle less that of the reactants apart. It's negative where the saddle lies below the gas's level.", "eV": {"r²SCAN+rVV10": -0.36, "HSE06-D3(BJ)": -0.23, "rev-vdW-DF2": -0.31, "RPBE": 0.42, "ωB97M-V": 0.11}, "agreement": "The slab's 4 methods with dispersion disagree on the sign, and span 0.47 eV, or 131% of r²SCAN+rVV10's value. RPBE, without dispersion, has the opposite sign to r²SCAN+rVV10.", "zero_point_term_to_add_eV": {"r²SCAN+rVV10": 0.02}}, {"quantity": "reverse barrier", "definition": "The energy of the saddle less that of the path's end.", "eV": {"r²SCAN+rVV10": 0.84, "HSE06-D3(BJ)": 1.04, "rev-vdW-DF2": 0.64, "RPBE": 0.75, "ωB97M-V": 1.29}, "agreement": "The slab's 4 methods with dispersion span 0.65 eV, or 77% of r²SCAN+rVV10's value.", "zero_point_term_to_add_eV": {"r²SCAN+rVV10": -0.01}}, {"quantity": "adsorption energy", "definition": "The energy of the path's start less that of the reactants apart. It's negative where the gas binds, before it reacts. Only places near the reacting sites were searched.", "eV": {"r²SCAN+rVV10": -0.66, "HSE06-D3(BJ)": -0.6, "rev-vdW-DF2": -0.6, "RPBE": -0.12, "ωB97M-V": -0.31}, "agreement": "The slab's 4 methods with dispersion agree on the sign, and span 0.35 eV, or 53% of r²SCAN+rVV10's value. RPBE, without dispersion, has the same sign as r²SCAN+rVV10.", "zero_point_term_to_add_eV": {"r²SCAN+rVV10": 0.02}}, {"quantity": "reaction energy", "definition": "The energy of the path's end less that of the reactants apart. It's negative where the step releases energy. The product is the minimum in which this path ends, and may not be the lowest.", "eV": {"r²SCAN+rVV10": -1.19, "HSE06-D3(BJ)": -1.27, "rev-vdW-DF2": -0.95, "RPBE": -0.33, "ωB97M-V": -1.18}, "agreement": "The slab's 4 methods with dispersion agree on the sign, and span 0.32 eV, or 27% of r²SCAN+rVV10's value. RPBE, without dispersion, has the same sign as r²SCAN+rVV10.", "zero_point_term_to_add_eV": {"r²SCAN+rVV10": 0.04}}], "rate_constants": {"about": "log₁₀ of rates in s⁻¹ over one saddle at one site, by harmonic transition-state theory. Each takes its method's energies, and r²SCAN+rVV10's quantum vibrations of the atoms that the zero-point terms cover, with those under 50 cm⁻¹ raised to that. The spread is that of the methods with dispersion. It isn't the whole error, since tunnelling, other paths, anharmonic motion and the other atoms' entropy are left out. None is given where a barrier is too low for the theory, or from a molecule that the method binds by under 3kT. They haven't been checked against measurements, and aren't rates of growth or etching.", "tables": [{"of": "From the gas over the saddle. It's for a free site and an ideal gas at 1 Torr, and holds while adsorbed molecules mostly desorb again. None is given where they would mostly fill the site.", "rates": [{"celsius": 25, "log10_per_second": {"r²SCAN+rVV10": null, "HSE06-D3(BJ)": null, "rev-vdW-DF2": null, "RPBE": -6.0, "ωB97M-V": -0.7}}, {"celsius": 250, "log10_per_second": {"r²SCAN+rVV10": null, "HSE06-D3(BJ)": 3.6, "rev-vdW-DF2": 4.4, "RPBE": -2.6, "ωB97M-V": 0.4}}, {"celsius": 600, "log10_per_second": {"r²SCAN+rVV10": 3.8, "HSE06-D3(BJ)": 3.1, "rev-vdW-DF2": 3.5, "RPBE": -0.6, "ωB97M-V": 1.2}, "spread_in_decades": 2.6}]}, {"of": "From the path's start over the saddle. The molecule can desorb instead, so this doesn't rank gases by how readily they react.", "rates": [{"celsius": 25, "log10_per_second": {"r²SCAN+rVV10": 7.0, "HSE06-D3(BJ)": 5.8, "rev-vdW-DF2": 7.1, "RPBE": 3.1, "ωB97M-V": 5.2}, "spread_in_decades": 1.9}, {"celsius": 250, "log10_per_second": {"r²SCAN+rVV10": 9.2, "HSE06-D3(BJ)": 8.5, "rev-vdW-DF2": 9.3, "RPBE": null, "ωB97M-V": 8.2}, "spread_in_decades": 1.1}, {"celsius": 600, "log10_per_second": {"r²SCAN+rVV10": 10.4, "HSE06-D3(BJ)": 10.0, "rev-vdW-DF2": 10.4, "RPBE": null, "ωB97M-V": 9.8}, "spread_in_decades": 0.6}]}, {"of": "Backwards from the path's end over the saddle.", "rates": [{"celsius": 25, "log10_per_second": {"r²SCAN+rVV10": -1.9, "HSE06-D3(BJ)": -5.4, "rev-vdW-DF2": 1.4, "RPBE": -0.4, "ωB97M-V": -9.5}, "spread_in_decades": 10.9}, {"celsius": 250, "log10_per_second": {"r²SCAN+rVV10": 4.1, "HSE06-D3(BJ)": 2.1, "rev-vdW-DF2": 6.0, "RPBE": 5.0, "ωB97M-V": -0.2}, "spread_in_decades": 6.2}, {"celsius": 600, "log10_per_second": {"r²SCAN+rVV10": 7.3, "HSE06-D3(BJ)": 6.1, "rev-vdW-DF2": 8.4, "RPBE": 7.8, "ωB97M-V": 4.7}, "spread_in_decades": 3.7}]}]}, "notes": ["A separate search over sites and conformers found no product of this equation alone that lies more than 0.05 eV below this path's.", "In the potential, 7 of the 25 paths that were found reached the product with no saddle."], "states": {"about": "All of these are r²SCAN+rVV10's, unless a key names another method. An atom's number is its place in the cell, and a bonded neighbour is any atom within about 1.3 times the sum of the covalent radii, which at a saddle can be a mere contact. Energies count from the surface before the step, with any arriving gas far away. An imaginary wavenumber is from DFT's curvature along a direction that the optimiser's model gave, so its size is a lower limit. A slab's gap and edges are those of the whole thin slab at its k-points, surface states and underside included, so they aren't the material's own. Those points omit Γ, so they can overstate even the slab's gap, and serve only to compare states. Where a molecule has no bound empty level, its LUMO is a state of its box. The dipole is the whole cell's, and is positive where its positive end is on top.", "in_order": [{"state": "the surface before the step", "is": "a minimum", "bonded_neighbours_Å": {"Ti81": "O89 1.85, O77 1.85, O101 1.86, O97 2.04, O93 2.05", "O89": "Ti81 1.85, Ti85 2.05, Sr65 2.65, Sr69 2.70"}, "bader_charges_e": {"Ti81": 2.29, "O89": -1.25}, "gap_eV": {"r²SCAN+rVV10": 1.88, "HSE06-D3(BJ)": 3.03}, "band_edges_from_the_vacuum_eV": {"r²SCAN+rVV10": {"highest_filled": -5.65, "lowest_empty": -3.76}, "HSE06-D3(BJ)": {"highest_filled": -6.31, "lowest_empty": -3.28}}, "dipole_e_Å": 0.0}, {"state": "the arriving gas", "is": "a molecule of Cl₂", "lengths_Å": {"Cl105–Cl106": 1.99}, "bonded_neighbours_Å": {"Cl105": "Cl106 1.99", "Cl106": "Cl105 1.99"}, "bader_charges_e": {"Cl105": 0.0, "Cl106": 0.0}, "homo_lumo_gap_eV": {"r²SCAN+rVV10": 3.47, "HSE06-D3(BJ)": 4.75}}, {"state": "the path's start", "is": "a minimum", "energy_eV": -0.66, "lengths_Å": {"Cl105–Cl106": 2.11, "Ti81–Cl105": 5.54, "O89–Cl106": 3.17}, "bonded_neighbours_Å": {"Ti81": "O89 1.82, O77 1.86, O101 1.87, O97 2.03, O93 2.07", "O89": "Ti81 1.82, Ti85 2.08, Sr65 2.61, Sr69 2.64", "Cl105": "Cl106 2.11", "Cl106": "Cl105 2.11, Ti85 2.57"}, "bader_charges_e": {"Ti81": 2.29, "O89": -1.23, "Cl105": -0.17, "Cl106": -0.02, "sum over the atoms from the gas": -0.19}, "gap_eV": {"r²SCAN+rVV10": 1.87, "HSE06-D3(BJ)": 3.02}, "dipole_e_Å": -0.36, "other_bonds_since_the_reactants": "Ti85–Cl106 formed"}, {"state": "the saddle", "is": "a saddle", "energy_eV": -0.36, "lengths_Å": {"Cl105–Cl106": 2.2, "Ti81–Cl105": 3.09, "O89–Cl106": 2.69}, "imaginary_wavenumber_per_cm": 68, "bonded_neighbours_Å": {"Ti81": "O89 1.81, O101 1.85, O77 1.91, O97 2.04, O93 2.10", "O89": "Ti81 1.81, Ti85 2.12, Sr69 2.47, Sr65 2.50", "Cl105": "Cl106 2.20", "Cl106": "Cl105 2.20, Ti85 2.62"}, "bader_charges_e": {"Ti81": 2.3, "O89": -1.23, "Cl105": -0.28, "Cl106": 0.0, "sum over the atoms from the gas": -0.28}, "gap_eV": {"r²SCAN+rVV10": 1.86, "HSE06-D3(BJ)": 3.0}, "dipole_e_Å": -0.32, "other_bonds_since_the_reactants": "Ti85–Cl106 formed"}, {"state": "the path's end", "is": "a minimum", "energy_eV": -1.19, "lengths_Å": {"Cl105–Cl106": 3.99, "Ti81–Cl105": 2.26, "O89–Cl106": 3.08}, "bonded_neighbours_Å": {"Ti81": "O89 1.85, O101 1.86, O97 2.10, O93 2.13, O77 2.20, Cl105 2.26", "O89": "Ti81 1.85, Ti85 2.03, Sr65 2.60, Sr69 2.60", "Cl105": "Ti81 2.26", "Cl106": "O102 1.69, Ti85 2.69"}, "bader_charges_e": {"Ti81": 2.3, "O89": -1.24, "Cl105": -0.62, "Cl106": 0.16, "sum over the atoms from the gas": -0.46}, "gap_eV": {"r²SCAN+rVV10": 1.87, "HSE06-D3(BJ)": 3.03}, "dipole_e_Å": -0.36, "other_bonds_since_the_reactants": "Ti85–Cl106 and O102–Cl106 formed"}]}, "structures": {"about": "Positions in Å of the reacting groups and the atoms that hold them, with the vacuum along +z. The minima and saddles are r²SCAN+rVV10's. The slab is periodic in its plane, so two bonded atoms may be printed a cell apart.", "the path's start": "Sr65 2.70 -0.03 11.97; Sr69 -0.02 2.73 11.94; O77 2.78 2.78 11.84; Ti81 2.67 2.74 13.69; Ti85 -0.13 0.01 13.75; O89 1.41 1.41 13.72; O93 4.19 4.14 13.77; O97 4.16 1.37 13.78; O101 1.43 4.14 13.77; O102 1.44 -1.38 13.77; Cl105 0.35 -0.18 17.80; Cl106 0.99 -0.86 15.90", "the saddle": "Sr65 2.72 -0.04 11.94; Sr69 -0.04 2.75 11.90; O77 2.86 2.87 11.83; Ti81 2.64 2.74 13.72; Ti85 -0.13 0.00 13.74; O89 1.39 1.46 13.44; O93 4.20 4.14 13.81; O97 4.15 1.36 13.75; O101 1.44 4.14 13.78; O102 1.43 -1.40 13.92; Cl105 2.07 1.80 16.61; Cl106 1.72 -0.12 15.59", "the path's end": "Sr65 2.73 0.05 11.96; Sr69 0.03 2.76 11.94; O77 2.76 2.76 11.81; Ti81 2.62 2.74 14.00; Ti85 -0.18 0.08 13.72; O89 1.37 1.40 13.71; O93 4.20 4.14 13.70; O97 4.15 1.33 13.70; O101 1.42 4.14 13.72; O102 1.47 -1.31 13.99; Cl105 2.75 2.70 16.26; Cl106 1.37 -0.99 15.64"}, "notes_on_the_results": {"doubts": ["Another proposed path, which might be lower, came to nothing in DFT. It reacted in another way first."]}, "run_times": ["search for the step's paths with the learned potential PET-MAD and D3(BJ) (106 atoms): 929 s on 16 vCPUs (Intel Xeon).", "starts for a second search with the learned potential PET-MAD and D3(BJ) (106 atoms): 561 s on 8 vCPUs (AMD EPYC).", "searches for saddles and their ends with a learned potential, and not DFT (106 atoms): 37 s on one shared H100.", "single points on a second search's paths with the learned potential PET-MAD and D3(BJ) (106 atoms): 103 s on 4 vCPUs (AMD EPYC).", "r²SCAN+rVV10 relaxation, with the learned potential PET-MAD choosing the steps, 7 runs (104 to 106 atoms): 83 to 964 s each on 16 vCPUs (AMD EPYC, AMD EPYC 9755, Intel Xeon 6975P-C).", "r²SCAN+rVV10 single point, with a search for lower electronic states, 10 runs (104 to 106 atoms): 243 to 2,449 s each on 16 vCPUs (AMD EPYC, AMD EPYC 9755, Intel Xeon, Intel Xeon 6975P-C).", "r²SCAN+rVV10 relaxation of a molecule in the DFT code, with the learned potential PET-MAD choosing the steps (2 atoms): 11 s on 8 vCPUs (AMD EPYC).", "r²SCAN+rVV10 single point of a molecule in the DFT code, with a search for lower electronic states (2 atoms): 11 s on 8 vCPUs (AMD EPYC).", "r²SCAN+rVV10 search for saddles and their ends in the DFT code, with the learned potential PET-MAD choosing the steps (106 atoms): 9,575 s on 16 vCPUs (AMD EPYC 9755).", "rev-vdW-DF2 single point of a molecule in the DFT code, with a search for lower electronic states (2 atoms): 10 s on 8 vCPUs (AMD EPYC).", "RPBE single point of a molecule in the DFT code, with a search for lower electronic states (2 atoms): 5 s on 8 vCPUs (AMD EPYC).", "HSE06-D3(BJ) single point of a molecule in the DFT code, with a search for lower electronic states (2 atoms): 11 s on 8 vCPUs (AMD EPYC).", "ωB97M-V single point of a molecule in the DFT code, with a search for lower electronic states (2 atoms): 27 s on 8 vCPUs (AMD EPYC).", "rev-vdW-DF2 single point, with a search for lower electronic states (104 atoms): 107 s on 16 vCPUs (AMD EPYC).", "RPBE single point, with a search for lower electronic states (104 atoms): 116 s on 16 vCPUs (Intel Xeon).", "HSE06-D3(BJ) single point, with a search for lower electronic states (104 atoms): 2,440 s on 16 vCPUs (Intel Xeon).", "ωB97M-V single point, with a search for lower electronic states (104 atoms): 7,190 s on 16 vCPUs (AMD EPYC 9755).", "rev-vdW-DF2 single points on 3 structures in the DFT code, with a search for lower electronic states (106 atoms): 645 s on 16 vCPUs (Intel Xeon).", "RPBE single points on 3 structures in the DFT code, with a search for lower electronic states (106 atoms): 594 s on 16 vCPUs (Intel Xeon).", "HSE06-D3(BJ) single points on 3 structures in the DFT code, with a search for lower electronic states (106 atoms): 87 s on one H100.", "ωB97M-V single points on 3 structures in the DFT code, with a search for lower electronic states (106 atoms): 263 s on one H100.", "r²SCAN+rVV10 force constants by finite differences in the DFT code, 4 runs (104 to 106 atoms): 1,973 to 2,112 s each on 16 vCPUs (AMD EPYC 9755).", "r²SCAN+rVV10 force constants by finite differences in the DFT code (2 atoms): 37 s on 8 vCPUs (AMD EPYC)."]}